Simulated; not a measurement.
{"title": "HF breaking the Ge–Ge back bond of (*Ge)(*Si)(*SiH)GeF, on Si₀.₅Ge₀.₅(100)-(2×1), with one H on each dimer atom, at site 5", "sort": "cleavage of a back bond", "process": "chemical etching, by neutral molecules or atoms in a vacuum, with no ions, light or solvent", "equation": "(*Ge)(*Si)(*SiH)GeF + HF(g) → (*Si)(*SiH)GeF₂ + *GeH", "notation": "A star marks an atom that is bound to the rest of the solid, a dot a dangling bond, and (g) one molecule or atom in the gas.", "surface": "Si₀.₅Ge₀.₅(100)-(2×1), with one H on each dimer atom. On the reacting Ge atom, F took the place of H.", "molecules": ["HF, hydrogen fluoride"], "series": [{"series": "A molecule breaks one of a surface atom's bonds (the etchant: HF; the surface: Si₀.₅Ge₀.₅(100)-(2×1), with one H on each dimer atom; the site: 5; the bond: to *Ge (a back bond); the atom's end groups: F; the atom's bonds to the solid: 3)", "what_changes": "the proton's relay", "here": "none"}, {"series": "A molecule breaks one of a surface atom's bonds (the etchant: HF; the proton's relay: none; the surface: Si₀.₅Ge₀.₅(100)-(2×1), with one H on each dimer atom; the site: 5; the atom's end groups: F; the atom's bonds to the solid: 3; the kind of bond: one to the solid)", "what_changes": "the bond", "here": "to *Ge (a back bond)"}, {"series": "A molecule breaks one of a surface atom's bonds (the etchant: HF; the proton's relay: none; the surface: Si₀.₅Ge₀.₅(100)-(2×1), with one H on each dimer atom; the site: 5; the bond: to *Ge (a back bond); the atom's bonds to the solid: 3)", "what_changes": "the atom's end groups", "here": "F"}, {"series": "A molecule breaks one of a surface atom's bonds (the etchant: HF; the proton's relay: none; the atom's end groups: F; the atom's bonds to the solid: 3; the kind of bond: one to the solid)", "what_changes": "the surface and its site, and where an atom has unlike bonds the one that breaks", "here": "Si₀.₅Ge₀.₅(100)-(2×1), with one H on each dimer atom; site 5; (*Ge)(*Si)(*SiH)GeF; bond to *Ge (a back bond)"}, {"series": "A molecule breaks one of a surface atom's bonds (the etchant: HF; the proton's relay: none; the surface: Si₀.₅Ge₀.₅(100)-(2×1), with one H on each dimer atom; the site: 5; the atom's end groups at first: F; the kind of bond: one to the solid; the earlier steps' gas: HF)", "what_changes": "the number of earlier steps on that atom, and where an atom has unlike bonds the one that breaks", "here": "0, (*Ge)(*Si)(*SiH)GeF, bond to *Ge (a back bond)"}], "method": {"slab": "The slab was cut from the bulk crystal, with 7 atomic layers and an H-capped back. The lowest 2 layers and their H are held. For this record DFT relaxed all but the 32 held atoms of the slab's 80 (Ge₂₈Si₂₈H₂₃F), in a periodic cell of 11.07 by 11.07 Å at 90° (1.22 nm²) that is 25 Å high. The cell's sides and the held atoms' places were set beforehand, with our DFT code, another plane-wave PAW code.", "dft": "Plane-wave PAW DFT in VASP 6.6.1, with a cutoff of 500 eV, a 2×2 mesh of k-points shifted from Γ by 0.5 and 0.5 of a step, Gaussian smearing of 0.01 eV and a dipole correction. Each gas is one molecule in a box, at the same cutoff. The PAW datasets are VASP's F_GW_new, Ge_GW, Ge_d, H_GW and Si, whose projectors are applied in real space on slabs. Of an element's two, the one with the d shell as valence is for its atoms in the bonds that the search named, those that leave, those bound to N, O or F before the step, and a gas's. Structures were converged on r²SCAN+rVV10's own forces, to 0.03 eV/Å unless a doubt says otherwise, by our optimiser, in which a learned potential only chooses the next point. Each energy is then a single point from a fresh start, with its total moment held at a whole number. Where a closed shell on a slab had orbitals that polarise easily, or a narrow gap, a start with opposed moments was tried too, and a triplet if that won, if the gap was narrow or, in r²SCAN+rVV10, if one atom had filled and empty levels close together. A molecule with a small gap was tried at other total moments. Other methods began from r²SCAN+rVV10's moments, and on a slab kept an open shell's total. The lowest state is given, and that search can miss a lower one. The values in HSE06-D3(BJ), rev-vdW-DF2 and RPBE are such single points on r²SCAN+rVV10's structures, and not those methods' own minima or saddles. RPBE has no dispersion term, so can put a state that dispersion binds, as it does a large adsorbed molecule, far too high. Short launches in RPBE start each run, seed its spins, and print the charges of r²SCAN+rVV10's orbitals, which they then hold still. Their energies and forces, of which VASP can warn, aren't used. HSE06's exact exchange is on VASP's coarser grid (PRECFOCK = Fast), which by an estimate puts about 1% of such cases off by 0.02 to 0.05 eV, or over 10% of a small value.", "search": "Paths were searched with the potential PET-MAD (PET-MAD-S 1.6, learned from r²SCAN without spin), with D3(BJ) added. From 1 choice of reacting atoms it relaxed 95 poses with the bonds half made, tried to climb from 1 of them to saddles, and drove the bonds from 10 other starts, and found 11 paths, repeats included. 2 of the lowest paths were then tried in DFT. The record gives one that runs downhill from the gas if there is one, and otherwise the lowest, preferring those without side reactions. Each saddle has a negative curvature in DFT, and was followed down on both sides. A lower path, or another reaction altogether, may exist. Any barrier between the gas and the path's start wasn't searched for in DFT. Beside those counts, a second search from 21 new starts, with another learned potential, offered DFT one further path. The path that is given came from it. The lowest product was also sought by a second search, from new starts.", "clusters": "A value “on a cluster” is the slab's in HSE06-D3(BJ), plus the named method's less HSE06-D3(BJ)'s on H16F2Ge5Si4, which is cut from each structure around the reacting atoms, with H on its 12 cut bonds. A gas is its own cluster. Those runs are PySCF's, all-electron and scalar-relativistic (X2C), with density fitting and no counterpoise correction. The functionals are in x2c-TZVPPall with added diffuse functions, and the VV10 and rVV10 terms are evaluated on densities that were converged without them. Whatever the cluster leaves out, such as most of a molecule's binding by dispersion, stays the hybrid's. As a test of the cut, the change from r²SCAN+rVV10 to HSE06-D3(BJ) in the barrier differs by 0.01 eV between cluster and slab, or 1% of that value. In six steps of deposition, ωB97M-V's values on a cluster lay a mean 0.07 eV (6%) from its values on the whole slab in our DFT code, mostly binding more, and 0.19 eV (25%) for one adsorption.", "zero_point_terms": "They are harmonic, from the vibrations of 12 atoms at and around the reacting bonds, with all the others held. DFT's are from central differences of 0.03 Å, which soften the turning of an X–H, so that a free H₂'s or HF's reads up to about 200i cm⁻¹. "}, "known_errors": ["Where 17 saddles from the same search were set against experiments, mostly for small molecules on silicon and metals, r²SCAN+rVV10's energy from the gas was off by 0.38 eV on average (70% of their mean size), and too low in 16. Against seven measured activation energies of eliminations from silanes, halodisilanes and germanes in the gas, r²SCAN+rVV10 with zero-point terms was off by 0.18 eV on average (8%), and missed our mark on the changes between like reactions (0.28 eV off, or about 100% of their mean size). On those molecules ωB97M-V (7%) and CCSD(T) (5%) met our marks. The highest step of one atom's removal didn't predict the measured activation energies of eight whole etches of Si and SiO₂, and missed our mark. Three of those, all by halogens or their atoms, had a stage for which no path to a stable product was found, and the other five were off by 0.8 eV on average (about 80%). These checks, and any counts of repeated searches, are from calculations in our DFT code, another code. The quickest 26 of 28 steps that were searched afresh in both codes had the same sort of outcome, though in one a search found only a part of the path. Their r²SCAN+rVV10 barriers and other energies differed by a mean 0.018 eV (under 2%), and by at most 0.05 eV but for two reaction energies (0.13 and 0.28 eV), whose searches probably found different products. The other 2 weren't compared.", "In a random 44 steps with a whole barrier, a harder search from another seed moved that by a mean 0.04 eV (3%), and lowered no highest saddle by over 0.05 eV, but in two it found only a barrier 0.3 or 0.5 eV (5 or 48%) higher. Of eight with a partial or stray path, it lowered one by 1.05 eV (75% of those barriers' mean). Of 11 with no barrier, it gave a saddle in one. ", "Energies are electronic ones, extrapolated to no smearing, with no zero-point, thermal or entropy terms and no spin–orbit coupling. They hold for this slab and coverage, and the slab's size wasn't varied for this case."], "doubts": ["The alloy is one random arrangement, with each layer half Ge and every dimer Si–Ge, whereas Ge gathers at a real face."], "reacting_bonds": {"mechanism_searched": "The reacting Ge atom gains F, and the Ge atom from which it parts gains H.", "site_and_mechanism": "directly", "bonds_to_form": ["Ge54–F81", "Ge46–H82"], "bonds_to_break": ["F81–H82", "Ge54–Ge46"]}, "outcome": "One saddle was found on the path.", "values": [{"quantity": "barrier", "definition": "The energy of the saddle less that of the path's start.", "eV": {"r²SCAN+rVV10": 1.75, "HSE06-D3(BJ)": 1.93, "rev-vdW-DF2": 1.69, "RPBE": 1.78, "ωB97M-V on a cluster": 1.99}, "agreement": "The slab's 3 methods with dispersion span 0.24 eV, or 14% of r²SCAN+rVV10's value.", "zero_point_term_to_add_eV": {"r²SCAN+rVV10": -0.14}}, {"quantity": "saddle's energy from the gas", "definition": "The energy of the saddle less that of the reactants apart. It's negative where the saddle lies below the gas's level.", "eV": {"r²SCAN+rVV10": 1.2, "HSE06-D3(BJ)": 1.45, "rev-vdW-DF2": 1.19, "RPBE": 1.58, "ωB97M-V on a cluster": 1.48}, "agreement": "The slab's 3 methods with dispersion agree on the sign, and span 0.26 eV, or 22% of r²SCAN+rVV10's value. RPBE, without dispersion, has the same sign as r²SCAN+rVV10.", "zero_point_term_to_add_eV": {"r²SCAN+rVV10": -0.07}}, {"quantity": "reverse barrier", "definition": "The energy of the saddle less that of the path's end.", "eV": {"r²SCAN+rVV10": 1.1, "HSE06-D3(BJ)": 1.14, "rev-vdW-DF2": 0.99, "RPBE": 1.02, "ωB97M-V on a cluster": 1.3}, "agreement": "The slab's 3 methods with dispersion span 0.15 eV, or 14% of r²SCAN+rVV10's value.", "zero_point_term_to_add_eV": {"r²SCAN+rVV10": -0.07}}, {"quantity": "adsorption energy", "definition": "The energy of the path's start less that of the reactants apart. It's negative where the gas binds, before it reacts. Only places near the reacting sites were searched.", "eV": {"r²SCAN+rVV10": -0.56, "HSE06-D3(BJ)": -0.48, "rev-vdW-DF2": -0.51, "RPBE": -0.21, "ωB97M-V on a cluster": -0.51}, "agreement": "The slab's 3 methods with dispersion agree on the sign, and span 0.08 eV, or 14% of r²SCAN+rVV10's value. RPBE, without dispersion, has the same sign as r²SCAN+rVV10.", "zero_point_term_to_add_eV": {"r²SCAN+rVV10": 0.08}}, {"quantity": "reaction energy", "definition": "The energy of the path's end less that of the reactants apart. It's negative where the step releases energy. The product is the minimum in which this path ends, and may not be the lowest.", "eV": {"r²SCAN+rVV10": 0.09, "HSE06-D3(BJ)": 0.31, "rev-vdW-DF2": 0.19, "RPBE": 0.56, "ωB97M-V on a cluster": 0.19}, "agreement": "The slab's 3 methods with dispersion agree on the sign, and span 0.22 eV. RPBE, without dispersion, has the same sign as r²SCAN+rVV10.", "zero_point_term_to_add_eV": {"r²SCAN+rVV10": 0.01}}], "rate_constants": {"about": "log₁₀ of rates in s⁻¹ over one saddle at one site, by harmonic transition-state theory. Each takes its method's energies, and r²SCAN+rVV10's quantum vibrations of the atoms that the zero-point terms cover, with those under 50 cm⁻¹ raised to that. The spread is that of the methods with dispersion. It isn't the whole error, since tunnelling, other paths, anharmonic motion and the other atoms' entropy are left out. None is given where a barrier is too low for the theory, or from a molecule that the method binds by under 3kT. They haven't been checked against measurements, and aren't rates of growth or etching.", "tables": [{"of": "From the gas over the saddle. It's for a free site and an ideal gas at 1 Torr, and holds while adsorbed molecules mostly desorb again. None is given where they would mostly fill the site.", "rates": [{"celsius": 25, "log10_per_second": {"r²SCAN+rVV10": -16.1, "HSE06-D3(BJ)": -20.4, "rev-vdW-DF2": -16.0, "RPBE": -22.6, "ωB97M-V on a cluster": -21.0}, "spread_in_decades": 5.0}, {"celsius": 250, "log10_per_second": {"r²SCAN+rVV10": -8.1, "HSE06-D3(BJ)": -10.5, "rev-vdW-DF2": -8.0, "RPBE": -11.7, "ωB97M-V on a cluster": -10.8}, "spread_in_decades": 2.8}, {"celsius": 600, "log10_per_second": {"r²SCAN+rVV10": -3.6, "HSE06-D3(BJ)": -5.1, "rev-vdW-DF2": -3.6, "RPBE": -5.9, "ωB97M-V on a cluster": -5.3}, "spread_in_decades": 1.7}]}, {"of": "From the path's start over the saddle. The molecule can desorb instead, so this doesn't rank gases by how readily they react.", "rates": [{"celsius": 25, "log10_per_second": {"r²SCAN+rVV10": -15.0, "HSE06-D3(BJ)": -18.1, "rev-vdW-DF2": -14.0, "RPBE": -15.6, "ωB97M-V on a cluster": -19.0}, "spread_in_decades": 5.0}, {"celsius": 250, "log10_per_second": {"r²SCAN+rVV10": -3.3, "HSE06-D3(BJ)": -5.0, "rev-vdW-DF2": -2.7, "RPBE": null, "ωB97M-V on a cluster": -5.6}, "spread_in_decades": 2.9}, {"celsius": 600, "log10_per_second": {"r²SCAN+rVV10": 3.0, "HSE06-D3(BJ)": 1.9, "rev-vdW-DF2": 3.3, "RPBE": null, "ωB97M-V on a cluster": 1.6}, "spread_in_decades": 1.7}]}, {"of": "Backwards from the path's end over the saddle.", "rates": [{"celsius": 25, "log10_per_second": {"r²SCAN+rVV10": -4.8, "HSE06-D3(BJ)": -5.3, "rev-vdW-DF2": -2.9, "RPBE": -3.4, "ωB97M-V on a cluster": -8.1}, "spread_in_decades": 5.2}, {"celsius": 250, "log10_per_second": {"r²SCAN+rVV10": 2.9, "HSE06-D3(BJ)": 2.5, "rev-vdW-DF2": 3.9, "RPBE": 3.7, "ωB97M-V on a cluster": 1.0}, "spread_in_decades": 2.9}, {"celsius": 600, "log10_per_second": {"r²SCAN+rVV10": 6.9, "HSE06-D3(BJ)": 6.7, "rev-vdW-DF2": 7.6, "RPBE": 7.4, "ωB97M-V on a cluster": 5.8}, "spread_in_decades": 1.8}]}]}, "notes": ["A separate search over sites and conformers found no product of this equation alone that lies more than 0.05 eV below this path's."], "states": {"about": "All of these are r²SCAN+rVV10's, unless a key names another method. An atom's number is its place in the cell, and a bonded neighbour is any atom within about 1.3 times the sum of the covalent radii, which at a saddle can be a mere contact. Energies count from the surface before the step, with any arriving gas far away. An imaginary wavenumber is from DFT's curvature along a direction that the optimiser's model gave, so its size is roughly a lower limit. Stiff vibrations are the harmonic ones above 1300 cm⁻¹, of the atoms around the reacting bonds alone. A slab's gap and edges are those of the whole thin slab at its k-points, surface states and underside included, so they aren't the material's own. Those points omit Γ, so they can overstate even the slab's gap, and serve only to compare states. Where a molecule has no bound empty level, its LUMO is a state of its box. The dipole is the whole cell's, and is positive where its positive end is on top. Bader's charges are left out where their basins were doubtful, and on a slab with covalent bonds between like atoms, where their signs can mislead. Hirshfeld's are on another scale, and are usually several times smaller. ", "in_order": [{"state": "the surface before the step", "is": "a minimum", "lengths_Å": {"Ge54–Ge46": 2.44}, "stiff_vibrations_per_cm": [2166, 2173], "bonded_neighbours_Å": {"Ge46": "Si53 2.38, Ge54 2.44, Ge38 2.45, Ge33 2.45", "Ge54": "F80 1.77, Si43 2.40, Si55 2.47, Ge46 2.44"}, "hirshfeld_charges_e": {"Ge46": -0.01, "Ge54": 0.18}, "gap_eV": {"r²SCAN+rVV10": 1.65, "HSE06-D3(BJ)": 2.04}, "band_edges_from_the_vacuum_eV": {"r²SCAN+rVV10": {"highest_filled": -5.38, "lowest_empty": -3.73}, "HSE06-D3(BJ)": {"highest_filled": -5.6, "lowest_empty": -3.56}}, "dipole_e_Å": -0.22}, {"state": "the arriving gas", "is": "a molecule of HF", "lengths_Å": {"F81–H82": 0.92}, "stiff_vibrations_per_cm": [4055], "bonded_neighbours_Å": {"F81": "H82 0.92", "H82": "F81 0.92"}, "hirshfeld_charges_e": {"F81": -0.22, "H82": 0.22}, "homo_lumo_gap_eV": {"r²SCAN+rVV10": 9.72, "HSE06-D3(BJ)": 10.73}}, {"state": "the path's start", "is": "a minimum", "energy_eV": -0.56, "lengths_Å": {"Ge54–F81": 3.43, "Ge46–H82": 3.22, "F81–H82": 0.95, "Ge54–Ge46": 2.43}, "stiff_vibrations_per_cm": [2167, 2181, 3466], "bonded_neighbours_Å": {"Ge46": "Si53 2.38, Ge54 2.43, Ge38 2.44, Ge33 2.45", "Ge54": "F80 1.82, Si43 2.40, Si55 2.46, Ge46 2.43", "F81": "H82 0.95", "H82": "F81 0.95"}, "hirshfeld_charges_e": {"Ge46": -0.01, "Ge54": 0.18, "F81": -0.21, "H82": 0.13}, "gap_eV": {"r²SCAN+rVV10": 1.63, "HSE06-D3(BJ)": 2.02}, "dipole_e_Å": -0.2}, {"state": "the saddle", "is": "a saddle", "energy_eV": 1.2, "lengths_Å": {"Ge54–F81": 2.0, "Ge46–H82": 1.85, "F81–H82": 1.14, "Ge54–Ge46": 2.98}, "angles_deg": {"H82–F81–Ge54": 79, "Ge46–Ge54–F81": 70, "F81–H82–Ge46": 164, "Ge54–Ge46–H82": 45}, "imaginary_wavenumber_per_cm": 663, "stiff_vibrations_per_cm": [2161, 2179], "bonded_neighbours_Å": {"Ge46": "H82 1.85, Si53 2.38, Ge38 2.45, Ge33 2.45, Ge54 2.98", "Ge54": "F80 1.79, F81 2.00, Si43 2.41, Si55 2.45, Ge46 2.98", "F81": "H82 1.14, Ge54 2.00", "H82": "F81 1.14, Ge46 1.85"}, "hirshfeld_charges_e": {"Ge46": -0.05, "Ge54": 0.28, "F81": -0.14, "H82": 0.05}, "gap_eV": {"r²SCAN+rVV10": 1.52, "HSE06-D3(BJ)": 1.92}, "dipole_e_Å": -0.27}, {"state": "the path's end", "is": "a minimum", "energy_eV": 0.09, "lengths_Å": {"Ge54–F81": 1.75, "Ge46–H82": 1.54, "F81–H82": 2.3, "Ge54–Ge46": 3.51}, "stiff_vibrations_per_cm": [2061, 2170, 2184], "bonded_neighbours_Å": {"Ge46": "H82 1.54, Si53 2.37, Ge38 2.42, Ge33 2.42", "Ge54": "F81 1.75, F80 1.78, Si55 2.44, Si43 2.47", "F81": "Ge54 1.75", "H82": "Ge46 1.54"}, "hirshfeld_charges_e": {"Ge46": 0.04, "Ge54": 0.33, "F81": -0.24, "H82": -0.08}, "gap_eV": {"r²SCAN+rVV10": 1.76, "HSE06-D3(BJ)": 2.16}, "dipole_e_Å": -0.38}]}, "structures": {"about": "Positions in Å of the reacting groups and the atoms that hold them, with the vacuum along +z. The minima and saddles are r²SCAN+rVV10's. The slab is periodic in its plane, so two bonded atoms may be printed a cell apart.", "the path's start": "Ge33 2.74 5.47 12.62; Ge38 -0.02 8.33 12.37; Si43 4.12 9.79 13.83; Ge46 1.26 6.94 13.90; Si53 -0.54 6.05 15.16; Ge54 2.23 8.89 15.00; Si55 0.48 10.62 15.08; F80 2.71 8.39 16.68; F81 2.96 5.88 16.47; H82 2.90 6.80 16.67", "the saddle": "Ge33 2.70 5.47 12.61; Ge38 0.04 8.34 12.44; Si43 4.15 9.83 13.83; Ge46 1.33 6.96 13.99; Si53 -0.55 6.02 15.11; Ge54 2.36 9.39 15.37; Si55 0.33 10.73 15.10; F80 2.90 10.30 16.81; F81 2.64 7.78 16.52; H82 2.22 7.29 15.58", "the path's end": "Ge33 2.73 5.41 12.53; Ge38 0.01 8.35 12.37; Si43 4.11 9.83 13.97; Ge46 1.25 6.84 13.80; Si53 -0.52 6.04 15.15; Ge54 2.37 9.58 15.70; Si55 0.33 10.78 15.14; F80 2.93 10.72 16.93; F81 2.24 8.20 16.78; H82 2.30 7.70 14.53"}, "run_times": ["search for the step's paths with the learned potential PET-MAD and D3(BJ) (82 atoms): 760 s on 16 vCPUs (AMD EPYC).", "starts for a second search with the learned potential PET-MAD and D3(BJ) (82 atoms): 330 s on 8 vCPUs (Intel Xeon).", "searches for saddles and their ends with a learned potential, and not DFT (82 atoms): 27 s on one shared H100.", "single points on a second search's paths with the learned potential PET-MAD and D3(BJ) (82 atoms): 32 s on 4 vCPUs (Intel Xeon).", "search for the lowest product with the learned potential PET-MAD and D3(BJ) (82 atoms): 135 s on 16 vCPUs (Intel Xeon).", "first guesses at the step's saddles with the learned potential PET-MAD and D3(BJ) (82 atoms): 151 s on 16 vCPUs (Intel Xeon).", "relaxations with a learned potential, and not DFT (82 atoms): 29 s on one shared H100.", "checks of the proposed structures with the learned potential PET-MAD and D3(BJ) (82 atoms): 15 s on 8 vCPUs (AMD EPYC).", "single points of a molecule or a capped cluster in HSE06-D3(BJ), ωB97M-V, r²SCAN+rVV10, in a triple-zeta basis, in PySCF, 4 runs (25 to 27 atoms): 214 to 396 s each on 16 vCPUs (AMD EPYC, Intel Xeon).", "single points of a molecule or a capped cluster in HSE06-D3(BJ), ωB97M-V, r²SCAN+rVV10, in a triple-zeta basis, in PySCF (2 atoms): 10 s on 8 vCPUs (AMD EPYC)."]}